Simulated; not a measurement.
{"formula": "ZnBe3Se4", "space_group": "P-43m", "property": "point defect", "of": {"defect": "interstitial H"}, "method": {"name": "r²SCAN supercell at one k-point, searched from several starting structures in PBEsol, corrected for its size, and set against HSE06's band edges", "program": "VASP 6.6.1, with our DFT code for the band edges and the permittivity, and pydefect 0.10.1 for the correction", "known_error": "Hydrogen's levels were 0.07 eV from measured ones on average in eight semiconductors, though in wide gaps it came out deep where a shallow state is also seen; formation energies were 0.5 eV off for Schottky and Frenkel pairs, nearly all in halides, and a like calculation of neutral oxygen vacancies was 0.8 eV off."}, "notes": ["Charges from +1 to −1 were calculated, in a supercell of 64 atoms whose images lie 10.6 Å apart. There, at one mean-value k-point, away from Γ, VASP relaxed ten defect structures with PBEsol, and then, with r²SCAN, the best at each charge that the defect held. A relaxation stops, often at its first step in the second functional, once it is predicted to gain under 4 meV more in the first or 8 meV in the second, and that gain is counted. One that runs out of steps may have up to 50 meV left. The size correction (after Kumagai and Oba) uses a static permittivity of 8.1.", "H₂ is taken as no richer than at 1000 K and 1 bar, and all else is at 0 K.", "Only its likeliest places were calculated, so a lower one may have been missed. Only the nearest neighbours are listed, so longer bonds may be left out. HSE06 often makes so wide a gap too narrow, by a few tenths of an eV or, in the widest, by over 2 eV, so levels may lie further from one edge or both than is given, and one just inside the true gap may be missed. The edges' error also passes into the formation energies of charged states, and of those with a shallow or localised carrier.", "The remaining notes are on the crystal's structure and ground state.", "The gap in r²SCAN is typically 20 to 30% too narrow, by our tests."], "structure": {"cell": {"a": 5.293}, "sites": [["Zn", "1a", 0, 0, 0], ["Be", "3c", 0, 0.5, 0.5], ["Se", "4e", 0.2618, 0.2618, 0.2618]], "relaxed_in": "r²SCAN", "starting_structure": "a calculated one, made by putting other elements into a structure from the Materials Project or the Crystallography Open Database and relaxing it with the learned potential PET-OMat"}, "values": {"host_band_gap_eV": 3.56, "stable_charges": [1, -1], "transition_levels": [{"charges": "+1/-1", "above_valence_band_eV": 1.52, "below_conduction_band_eV": 2.04}], "formation_energy_with_fermi_level_at_valence_band_top_eV": {"+1": 0.96, "-1": 4.01}, "formation_energy_with_fermi_level_in_mid_gap_eV": 2.23, "growth_for_these_energies": {"favours_the_defect": "most", "chemical_potentials_from_elements_at_0_K_eV": {"H": -0.71}, "in_equilibrium_with": ["H₂ gas at 1000 K and 1 bar"]}}, "ground_state": {"method": "r²SCAN", "program": "our DFT code", "energy_above_hull_meV_per_atom": 25, "magnetic_order": "none"}, "notes_on_the_results": {"notes": ["Aligned by the mean electrostatic potential, HSE06's valence-band top lies 0.34 eV below r²SCAN's, and its conduction-band bottom 0.06 eV above r²SCAN's, whose gap is 3.17 eV with the supercell's settings. Unless it is said below, a deep level stays put while those edges move, so its depth changes by that edge's shift.", "The level (+1/−1) takes more than one electron at once (negative U), and there the charge 0 lies 0.48 eV higher with its hole self-trapped (and its self-interaction taken out).", "At a charge of +1, it has 1 Se at 1.51 Å. At a charge of −1, it has 2 Be at 1.44 Å, and 2 Be atoms have moved 0.8 Å towards it.", "The following capture's numbers are only for information, and aren't settled, since one of its two states is never stable. At a charge of 0 the defect can capture an electron from the conduction-band bottom, which frees 2.52 eV. The atoms then move, by 4.0 amu^½ Å in mass-weighted distance, and give 1.29 eV to phonons, so the emission peaks at 1.23 eV. Of that relaxation, 0.13 eV is the correction for the cell's size, mostly for the ions' polarisation beyond it. The motion and its forces are only those within the cell. By the forces that set off that motion, the phonons' mean energy is 36 meV, and so the Huang–Rhys factor is 36. That makes the band 0.50 eV wide at half its height in the cold, and 0.65 eV at 300 K. The two states' parabolas cross 0.30 eV up, which is the classical barrier to capture without light. Any error in HSE06's gap passes into these energies. This capture is at the level (0/−1), 1.04 eV above the valence-band top and 2.52 eV below the conduction-band bottom. That isn't among the levels above, since the state at a charge of 0 misses being stable by 0.48 eV where it comes nearest. In that state the hole traps itself. 32% of its orbital is on one H, with 33% in all on three Se and 7% on one Be nearby. The H's 2 bonds to Be, of 1.44 Å, lengthen by between 0.08 and 1.23 Å. The H moves 0.67 Å relative to those neighbours.", "With the Fermi level at the valence-band top, the formation energy is 2.97 eV at a charge of 0. By these runs that charge is never stable."]}, "run_times": {"this_property": ["Our DFT code, r²SCAN single point (8 atoms, 54 k-points): 6 s on 4 vCPUs (AMD EPYC).", "Our DFT code, HSE06 single point (8 atoms, 32 k-points): 10 s on 16 vCPUs (AMD EPYC).", "Our DFT code, r²SCAN single point with band energies (8 atoms, 128 k-points, bands at 4 k-points): 9 s on 4 vCPUs (AMD EPYC).", "Our DFT code, r²SCAN DFPT Γ-point phonons, permittivity and Born charges with their ground state (8 atoms, 54 k-points, further k-points of its own for the field's response): 44 s on 4 vCPUs (AMD EPYC).", "pydefect, finite-size charge corrections, 13 runs: 2 to 3 s each on 4 vCPUs (AMD EPYC), summing to 38 s.", "Its runs, timed or not, include those on the perfect crystal, and any on an element, but not those behind its hull of competing phases."]}}